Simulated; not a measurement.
{"formula": "Pt2AuAl", "space_group": "P4/mmm", "property": "surface energy and work function", "of": {"face": "(1 0 1)", "termination": "half a plane of Au, with Pt at 0.58 Å beneath it as cut"}, "method": {"name": "r²SCAN on a slab", "program": "dft", "known_error": "In our r²SCAN tests, work functions were 0.2 eV too low on average and up to 0.7 (37 faces of 16 crystals), and five elements' mean surface energies within 21% of measurement; compounds' are untested."}, "notes": ["The surface stress is rough: in our test on one face of a metal, it went from 0.8 to 1.9 N/m with the mesh and the thickness.", "The cut leaves half of one plane on each side, and a face that ends in a whole plane can have very different values.", "The slab is bare and stoichiometric. A learned potential (PET-OMat) chose its cut and starting positions, from which r²SCAN relaxed it. A reconstruction may have been missed, and no other thickness was tried.", "The values leave out spin–orbit coupling."], "structure": {"cell": {"a": 2.884, "c": 7.361}, "sites": [["Pt", "2g", 0, 0, 0.2849], ["Au", "1c", 0.5, 0.5, 0], ["Al", "1d", 0.5, 0.5, 0.5]], "relaxed_in": "r²SCAN", "starting_structure": "a calculated one from the Alexandria database", "slab": {"atoms": 48, "thickness_A": 16.1, "surface_cell": {"a": 2.88, "b": 15.81, "gamma": 90.0}}}, "values": {"surface_energy_J_per_m2": 1.61, "work_function_eV": 4.99, "tensile_surface_stress_averaged_over_directions_N_per_m": 2.0, "outer_atoms_move_out_from_slab_middle_A": {"Au": -0.08}}, "ground_state": {"method": "r²SCAN", "program": "dft", "energy_above_hull_meV_per_atom": 22, "magnetic_order": "none"}, "notes_on_the_results": {"notes": ["The cut breaks 17.5 Pt–Al (2.58 Å), 17.5 Pt–Au (2.93 Å), 8.8 Pt–Pt (2.88 Å), 4.4 Al–Al (2.88 Å) and 4.4 Au–Au (2.88 Å) bonds per nm², for the two new faces together.", "Another cut of this face gives 1.6 J/m², as the mean of its two sides."]}, "run_times": {"this_property": ["The learned potential PET-OMat, first guess at the structure, which DFT may not use (4 atoms): 7 s on 4 vCPUs (Intel Xeon).", "The learned potential PET-OMat, screening and relaxations of candidate slabs, 3 runs (at most 112 atoms): from 36 s (1 face) to 3.0 min (14 faces) on 16 vCPUs (AMD EPYC), summing to 4.2 min.", "r²SCAN relaxation in a fixed cell (8 atoms, 169 k-points, cell with vacuum, 4 steps): 22 s on 4 vCPUs (Intel Xeon).", "r²SCAN relaxation in a fixed cell, 3 runs (cell with vacuum, 4 steps): from 70 s (24 atoms, 65 k-points) to 84 s (48 atoms, 39 k-points) on 16 vCPUs (Intel Xeon), summing to 4.0 min.", "r²SCAN single point, 5 runs: from 15 s (4 atoms, 3,249 k-points) to 79 s (8 atoms, 1,900 k-points) on 4 vCPUs (Intel Xeon), summing to 3.2 min.", "r²SCAN single point, 3 runs (cell with vacuum): from 69 s (24 atoms, 133 k-points) to 2.1 min (48 atoms, 76 k-points) on 16 vCPUs (Intel Xeon), summing to 4.6 min.", "Together these used 3.7 vCPU-hours.", "These runs were for 4 cuts of its faces together."]}}